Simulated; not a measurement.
{"formula": "Cs5IF4", "space_group": "C2/m", "property": "electric field gradients and quadrupole couplings", "method": {"name": "r²SCAN+rVV10", "program": "dft", "known_error": "In our tests on 74 crystals, 83 quadrupole couplings of various elements lay typically 10% from the measured ones, and within 25% four times in five, though small ones can be far off."}, "notes": ["The gradients are for atoms at rest. Vzz is the tensor's principal value of largest size. A coupling is the size of eQVzz/h, for the isotope's tabulated quadrupole moment Q (Stone, IAEA, INDC(NDS)-0833, 2021). A site's number counts its element's sites in the structure's order.", "Spin–orbit coupling is left out, which can move the gradients at and beside I. In our tests it moved some heavy elements' by next to nothing, and Bi's in Bi₂Se₃ by over half.", "The remaining notes are on the crystal's structure and ground state.", "The gap of a halide in r²SCAN+rVV10 is typically 25 to 35% too narrow, by our tests.", "With spin–orbit coupling a gap in r²SCAN+rVV10 is usually too narrow, so it needn't be nearer the real one than the gap without."], "caution": "Some of these results are doubtful; see the notes after them.", "values": {"sites": {"Cs1": {"Vzz_1e21_V_per_m2": -8.05, "asymmetry": 0.79, "isotope": "133Cs", "quadrupole_coupling_size_MHz": 0.668, "highest_NQR_line_MHz": 0.133}, "Cs2": {"Vzz_1e21_V_per_m2": 6.45, "asymmetry": 0.93, "isotope": "133Cs", "quadrupole_coupling_size_MHz": 0.535, "highest_NQR_line_MHz": 0.104}, "Cs3": {"Vzz_1e21_V_per_m2": 8.07, "asymmetry": 0.31, "isotope": "133Cs", "quadrupole_coupling_size_MHz": 0.669, "highest_NQR_line_MHz": 0.142}, "I": {"Vzz_1e21_V_per_m2": -10.7, "asymmetry": 0.45, "Vzz_axis": "along b", "isotope": "127I", "quadrupole_coupling_size_MHz": 178, "highest_NQR_line_MHz": 51.4}, "F1": {"Vzz_1e21_V_per_m2": -0.38, "asymmetry": 0.7}, "F2": {"Vzz_1e21_V_per_m2": 0.65, "asymmetry": 0.25}}}, "structure": {"cell": {"a": 13.311, "b": 4.364, "c": 12.476, "beta": 117.7}, "sites": [["Cs", "2a", 0, 0, 0], ["Cs", "4i", 0.2041, 0, 0.8388], ["Cs", "4i", 0.3814, 0, 0.6668], ["I", "2c", 0, 0, 0.5], ["F", "4i", 0.1879, 0, 0.2357], ["F", "4i", 0.4074, 0, 0.0943]], "relaxed_in": "r²SCAN+rVV10", "starting_structure": "a calculated one from the Alexandria database"}, "ground_state": {"method": "r²SCAN+rVV10", "program": "dft", "energy_above_hull_meV_per_atom": 60, "magnetic_order": "none"}, "notes_on_the_results": {"notes": ["By Löwdin's projections, I's p orbital along the axis of Vzz holds 1.83 electrons, and the two across it 1.76 each on average. These counts move charge from anions to cations, so they compare only between sites with like neighbours, and to about 0.03 electron. In our tests an imbalance of under 0.2 electron followed the gradient poorly.", "Where the asymmetry is near 1, Vzz's sign and axis say little."]}, "run_times": {"this_property": ["r²SCAN+rVV10 single point with electric field gradients (10 atoms, 135 k-points): 11 s on 16 vCPUs (Intel Xeon).", "r²SCAN+rVV10 single point (10 atoms, 135 k-points): 14 s on 16 vCPUs (Intel Xeon).", "Together these used 6.7 vCPU-minutes."]}}